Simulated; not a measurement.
{"formula": "Cd3ZnCl8", "space_group": "R-3m", "property": "spin–orbit splittings at the band edges", "method": {"name": "r²SCAN with spin–orbit coupling", "program": "dft", "known_error": "In our tests on 11 semiconductors with no atom heavier than tellurium, r²SCAN's split-off energies were typically 5% under the measured ones (in Carrier and Wei, arXiv:cond-mat/0403409), while its gaps are usually too narrow, and its spin splittings have had only one test against measurement (Sakano et al., arXiv:1205.3005)."}, "notes": ["The bands, and so the gap, were made self-consistent with spin–orbit coupling, with no atom moved.", "The crystal has an inversion, which with time reversal keeps every level twofold, so no band's spins are split.", "The remaining notes are on the crystal's structure and ground state.", "The gap of a halide in r²SCAN+rVV10 is typically 25 to 35% too narrow, by our tests."], "structure": {"cell": {"a": 7.523, "c": 17.482}, "sites": [["Cd", "9d", 0.5, 0, 0.5], ["Zn", "3b", 0, 0, 0.5], ["Cl", "6c", 0, 0, 0.2495], ["Cl", "18h", 0.1576, 0.8424, 0.5803]], "relaxed_in": "r²SCAN+rVV10", "starting_structure": "a calculated one from the Alexandria database"}, "values": {"r²SCAN_gap_without_the_coupling_eV": 4.29, "r²SCAN_gap_with_the_coupling_eV": 4.27, "valence_top_at": "Γ", "conduction_bottom_at": "Γ", "valence_spin_splitting_meV": 0, "valence_spin_splitting_coefficient_α_eV_Å": 0, "conduction_spin_splitting_meV": 0, "conduction_spin_splitting_coefficient_α_eV_Å": 0}, "ground_state": {"method": "r²SCAN+rVV10", "program": "dft", "energy_above_hull_meV_per_atom": 13, "magnetic_order": "none"}, "notes_on_the_results": {"notes": ["Without the coupling, neither edge is a threefold level that lies clear of the other bands, so no split-off energy is given."]}, "run_times": {"this_property": ["r²SCAN single point, 2 runs (12 atoms): 9 s (50 k-points) and 11 s (5×5×5 k-mesh) on 4 vCPUs (Intel Xeon).", "r²SCAN single point with band energies, 2 runs (12 atoms, 50 k-points): 13 s (bands at 18 k-points) and 17 s (bands at 32 k-points) on 4 vCPUs (Intel Xeon).", "r²SCAN+SOC single point with band energies (12 atoms, 50 k-points, with a search for the band edges over many further k-points): 12 s on 16 vCPUs (Intel Xeon).", "Together these used 6.5 vCPU-minutes."]}}